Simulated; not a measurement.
{"property": "hyperfine couplings of a paramagnetic defect, as ESR and ENDOR would see them", "host": "polar orthorhombic HfO₂", "formula": "HfO2", "defect": "F on a site of O next to Sr on a site of Hf", "symbol": "F_O–Sr_Hf", "charge": 0, "spin_S": "1/2", "lies_on": "site 1 of O's 2 kinds (3 Hf at a mean 2.10 Å in the crystal)", "method": "Every coupling is calculated by DFT, and not measured, in the plane-wave PAW program VASP 6.6.1 (a patched build), with the tensors as in Szász, Hornos, Marsman and Gali (Phys. Rev. B 88, 075202). Each is under its method's name: the screened hybrid HSE06; DD-PBE0, an unscreened hybrid with a share of 1/ε∞ = 0.212 of exact exchange (with ε∞ from r²SCAN in our DFT code); the meta-GGA r²SCAN; or the GGA PBEsol. With less exact exchange a trapped carrier tends to spread further. The cell has 144 sites, on r²SCAN's lattice from our DFT code, with the Γ point alone, a cutoff of 400 eV and the PAW files F, Hf_sv, O and Sr_sv_GW. The starting structure and the spin came from an earlier search over sites, shapes and spins, in r²SCAN and HSE06 in our DFT code. HSE06 relaxed it at that spin, aiming at forces under 0.05 eV/Å. Each method was then made self-consistent at that one structure and spin, from HSE06's orbitals. The contact term includes VASP's perturbative term for the core's polarisation at F and O, which VASP finds with a GGA's potential in every method. It leaves out the frozen core's polarisation at Hf and Sr. No quadrupole coupling is given for Hf, as the field gradient there depends too much on the PAW file or on spin–orbit coupling. The calculation is scalar-relativistic, with no spin–orbit coupling, and so has no g shift and no orbital term. It has no vibrations either. Nuclear spins, moments and abundances are from EasySpin's table, after Stone (IAEA INDC(NDS)-0658 and 0650).", "lab_check": "For nuclei other than transition-metal guests' own, the method passed its check against 73 measured couplings of 45 centres: HSE06's median error in a coupling's size was 7%, with 65 within 30%. DD-PBE0's was 7%, r²SCAN's 10% and PBEsol's 19%. HSE06's median error in 16 measured quadrupole couplings' sizes was 8%, and 58 of 71 centres had the point group of their source's model. Signs weren't checked, and many of the measured values were read from abstracts or from others' tables. Another 8 measured centres have no finished calculation.", "known_error": "In tests in HSE06 on a few centres, the largest coupling of the atom with the most spin changed by up to 7% in a cell twice as large (5 centres, in SiC, AlN, Si₃N₄ and HfO₂), by up to 3% with a higher cutoff and finer grids (9 centres), and by under 1% when relaxed further (10). In the first two of those tests, weaker couplings changed by up to 11% and 6%. All of those were at the Γ point. For five more centres in smaller cells of InGaZnO₄, In₂O₃ and ZnO, three of them at a mean-value point, the higher cutoff and finer grids changed none by over 4%. In narrower gaps the spin reaches further, and the errors are larger: for Se⁺ in Si, in PBEsol, 512 sites on a mesh changed the nearest Si's coupling by about 20%, and a weaker one by over a factor of two. Each PAW file was tested on a few small radicals or free ions, against all-electron X2C in PySCF in the same functional, with the coupling's operator by our own code. Each isotope below has VASP's error in a for the worst test with s-like spin, and for the worst with pure p or d spin, whose a comes from polarisation alone, where there was such a test. Those errors are percentages of the all-electron HSE06 value, and a positive one lies on the side away from zero. With p or d spin, much of r²SCAN's and PBEsol's difference from HSE06 in a is this error in the core's treatment, so b and the atoms' spins compare the functionals more fairly. The field gradients weren't tested in that way. Quadrupole couplings of B, Zn, Ga, Ge and In may be somewhat off. Searching 61 defects again, with three times the random moves, found a lower state at 7 of their 183 stable charges (4%).", "definitions": "Couplings are for H = S·A·I, with the state's whole spin S, and include the sign of the isotope's magnetic moment. The isotropic part a is the contact term. The axial part b is half of the dipolar principal value of largest size, so an axial tensor has a + 2b along its axis and a − b across it. At g = 2, 28.0 MHz splits a line by 1 mT. Vzz is the electric field gradient's principal value of largest size, and η is |Vxx − Vyy|/|Vzz|. In the methods other than HSE06, b and Vzz are from the principal values whose axes lie nearest to HSE06's. An atom's spin is the net spin, in electrons, of all the space that is nearer to it than to any other atom, so a vacancy's is shared among its neighbours. The parts by angular momentum are those within its PAW sphere, which misses much of a diffuse orbital and can take in some of a neighbour's. Places are in Å from the defect's middle. They and the axes are in the Cartesian frame of the primitive cell below. A small v is a vacancy.", "notes": ["In the search this charge was never the lowest, at any Fermi level in the gap, so it would be seen only out of equilibrium, as after light or irradiation.", "In the search for starts this host's cell held electrons even around isovalent Zr, so a weakly held electron may be partly the host's own."], "structure_in_HSE06": {"in_words": "One Sr lies on a 7-fold site of Hf, with 7 O at 2.31 to 3.04 Å and 1 F at 2.44 Å. One F lies on a 3-fold site of O, with 2 Hf at 2.09 to 2.18 Å, 1 Sr at 2.44 Å and 4 O at 2.59 to 2.66 Å. Those two atoms are 2.44 Å apart.", "atoms_as_element_x_y_z_spin": ["Sr -0.33 -0.48 -1.07 0.02", "F 0.33 0.48 1.07 0.00", "Hf -0.66 2.25 1.55 0.00", "Hf 2.14 -0.64 1.56 0.00", "O -1.75 -1.66 0.33 0.00", "O -1.14 1.58 -1.79 0.59", "O 1.64 0.54 -1.89 0.00", "O -1.93 -1.69 -2.40 0.00", "O 0.96 -2.07 -2.39 0.00", "O 1.07 -1.93 0.32 0.01", "O 1.55 0.40 3.36 0.00", "O 2.89 1.09 0.76 0.00", "O -2.23 1.08 0.73 0.00", "O -1.10 1.14 3.31 0.00", "O 0.96 3.04 0.23 0.00", "O -1.80 3.48 -2.27 0.36"]}, "spin_on_all_atoms_by_element": {"HSE06": {"F": 0.0, "Hf": -0.02, "O": 1.0, "Sr": 0.02}, "DD-PBE0": {"F": 0.0, "Hf": -0.02, "O": 1.0, "Sr": 0.02}, "r²SCAN": {"F": 0.0, "Hf": -0.02, "O": 1.0, "Sr": 0.02}, "PBEsol": {"F": 0.0, "Hf": -0.01, "O": 0.99, "Sr": 0.02}}, "isotopes": {"⁸⁷Sr": {"I": "9/2", "γ/2π_MHz/T": -1.851, "Q_barn": 0.305, "natural_abundance_percent": 7.0, "tests_on_radicals": {"with s-like spin": {"all_electron_a_in_HSE06_MHz": -405, "VASP's_error_percent": {"HSE06": -2, "r²SCAN": 24, "PBEsol": -1}}, "VASP's_error_in_b_in_HSE06_percent": 8}}, "¹⁹F": {"I": "1/2", "γ/2π_MHz/T": 40.078, "natural_abundance_percent": 100.0, "tests_on_radicals": {"with s-like spin": {"all_electron_a_in_HSE06_MHz": 999, "VASP's_error_percent": {"HSE06": -1, "r²SCAN": 7, "PBEsol": 0}}, "with pure p spin": {"all_electron_a_in_HSE06_MHz": 153, "VASP's_error_percent": {"HSE06": 32, "r²SCAN": 205, "PBEsol": 59}}, "VASP's_error_in_b_in_HSE06_percent": 1}}, "¹⁷O": {"I": "5/2", "γ/2π_MHz/T": -5.774, "Q_barn": -0.0256, "natural_abundance_percent": 0.038, "tests_on_radicals": {"with s-like spin": {"all_electron_a_in_HSE06_MHz": -275, "VASP's_error_percent": {"HSE06": 3, "r²SCAN": 15, "PBEsol": 6}}, "with pure p spin": {"all_electron_a_in_HSE06_MHz": -58.8, "VASP's_error_percent": {"HSE06": 5, "r²SCAN": 69, "PBEsol": 19}}, "VASP's_error_in_b_in_HSE06_percent": 2}}, "¹⁷⁷Hf": {"I": "7/2", "γ/2π_MHz/T": 1.728, "Q_barn": 3.37, "natural_abundance_percent": 18.6, "tests_on_radicals": {"with pure d spin": "none", "with s-like spin": {"all_electron_a_in_HSE06_MHz": 511, "VASP's_error_percent": {"HSE06": 10, "r²SCAN": 10, "PBEsol": 12}}, "VASP's_error_in_b_in_HSE06_percent": -7}}}, "about_the_shells": "No symmetry was imposed on the runs. The approximate point group has those of the crystal's operations that keep the nearby atoms within 0.07 Å (0.2 Å in a flexible network, if its bonds match), and the main spins and their couplings within 15%, in HSE06 or on a mesh if one was run. Spins and tensors are averaged over it, since the supercell and its k-point often have less symmetry than the defect. Where they split like nuclei by more than that, the group found is too low. A shell is the nuclei of one element that lie about as far from the defect's middle and whose principal values match within about 5% of the largest, by symmetry or by chance. Its values are their mean, and its place, neighbours and axis are those of one of them. Only the defect's own atoms, those with the most spin and the most strongly coupled are given, and none that lies nearly as close to the defect's image in the next cell. The values are for one frozen structure, whose spin can be gathered on fewer atoms than ESR finds. A real centre that hops or tunnels between like distortions shows their average, and one on another of the host's sites may differ.", "approximate_point_group": "C1", "shells": [{"nucleus": "⁸⁷Sr", "count": 1, "role": "the defect's own", "place_Å": "-0.33 -0.48 -1.07", "from_the_nearest_atom_with_the_most_spin_Å": 2.33, "neighbours": "7 O at 2.31 to 3.04 Å and 1 F at 2.44 Å", "spin_on_each_atom": {"HSE06": 0.022, "DD-PBE0": 0.022, "r²SCAN": 0.022, "PBEsol": 0.022}, "spin_in_its_sphere_in_HSE06": {"s": 0.007, "p": 0.013, "d": 0.014, "f": 0.003}, "isotropic_a_MHz": {"HSE06": -19.1, "DD-PBE0": -18.7, "r²SCAN": -23.6, "PBEsol": -12.8}, "axial_b_MHz": {"HSE06": -7.06, "DD-PBE0": -7.06, "r²SCAN": -7.14, "PBEsol": -7.03}, "principal_values_in_HSE06_MHz": [-33.2, -12.1, -12.0], "axis_of_b_in_HSE06": "-0.40 0.85 -0.35", "quadrupole_coupling_eQVzz/h_MHz": {"HSE06": -72.2, "DD-PBE0": -72.0, "r²SCAN": -72.0, "PBEsol": -68.5}, "η_in_HSE06": 0.01}, {"nucleus": "¹⁹F", "count": 1, "role": "the defect's own", "place_Å": "0.33 0.48 1.07", "from_the_nearest_atom_with_the_most_spin_Å": 3.4, "neighbours": "2 Hf at 2.09 to 2.18 Å and 1 Sr at 2.44 Å", "spin_on_each_atom": {"HSE06": 0.0, "DD-PBE0": 0.0, "r²SCAN": 0.0, "PBEsol": 0.0}, "isotropic_a_MHz": {"HSE06": -0.32, "DD-PBE0": -0.31, "r²SCAN": -0.44, "PBEsol": -0.08}, "core's_part_of_a_in_HSE06_MHz": 0.06, "axial_b_MHz": {"HSE06": 1.28, "DD-PBE0": 1.27, "r²SCAN": 1.12, "PBEsol": 1.0}, "principal_values_in_HSE06_MHz": [2.25, -1.83, -1.38], "axis_of_b_in_HSE06": "0.45 -0.29 0.84"}, {"nucleus": "¹⁷O", "count": 1, "role": "the one with the most spin in HSE06", "place_Å": "-1.14 1.58 -1.79", "neighbours": "1 O at 2.07 Å, 2 Hf at 2.08 Å and 1 Sr at 2.33 Å", "spin_on_each_atom": {"HSE06": 0.595, "DD-PBE0": 0.584, "r²SCAN": 0.557, "PBEsol": 0.496}, "spin_in_its_sphere_in_HSE06": {"s": 0.011, "p": 0.51}, "isotropic_a_MHz": {"HSE06": -56.0, "DD-PBE0": -52.4, "r²SCAN": -85.5, "PBEsol": -36.2}, "core's_part_of_a_in_HSE06_MHz": 82.7, "axial_b_MHz": {"HSE06": -96.6, "DD-PBE0": -95.0, "r²SCAN": -91.1, "PBEsol": -78.5}, "principal_values_in_HSE06_MHz": [-249, 41.1, 40.1], "axis_of_b_in_HSE06": "-0.21 0.96 -0.19", "quadrupole_coupling_eQVzz/h_MHz": {"HSE06": -9.94, "DD-PBE0": -9.72, "r²SCAN": -8.97, "PBEsol": -7.51}, "η_in_HSE06": 0.39}, {"nucleus": "¹⁷O", "count": 1, "place_Å": "-1.80 3.48 -2.27", "from_the_nearest_atom_with_the_most_spin_Å": 2.07, "neighbours": "1 O at 2.07 Å and 4 Hf at 2.17 to 2.33 Å", "spin_on_each_atom": {"HSE06": 0.356, "DD-PBE0": 0.359, "r²SCAN": 0.353, "PBEsol": 0.344}, "spin_in_its_sphere_in_HSE06": {"s": 0.012, "p": 0.308}, "isotropic_a_MHz": {"HSE06": -77.4, "DD-PBE0": -73.6, "r²SCAN": -89.9, "PBEsol": -54.0}, "core's_part_of_a_in_HSE06_MHz": 50.3, "axial_b_MHz": {"HSE06": -59.0, "DD-PBE0": -59.3, "r²SCAN": -58.5, "PBEsol": -54.8}, "principal_values_in_HSE06_MHz": [-195, -18.5, -18.1], "axis_of_b_in_HSE06": "-0.34 0.93 -0.14", "quadrupole_coupling_eQVzz/h_MHz": {"HSE06": -5.49, "DD-PBE0": -5.52, "r²SCAN": -5.34, "PBEsol": -5.01}, "η_in_HSE06": 0.31}, {"nucleus": "¹⁷⁷Hf", "count": 1, "place_Å": "-3.22 4.48 -3.58", "from_the_nearest_atom_with_the_most_spin_Å": 3.99, "neighbours": "7 O at 2.03 to 2.27 Å", "spin_on_each_atom": {"HSE06": 0.009, "DD-PBE0": 0.009, "r²SCAN": 0.008, "PBEsol": 0.009}, "spin_in_its_sphere_in_HSE06": {"p": 0.002, "d": 0.005}, "isotropic_a_MHz": {"HSE06": 18.0, "DD-PBE0": 18.0, "r²SCAN": 15.9, "PBEsol": 12.3}, "axial_b_MHz": {"HSE06": 4.81, "DD-PBE0": 4.93, "r²SCAN": 5.02, "PBEsol": 5.43}, "principal_values_in_HSE06_MHz": [27.6, 13.3, 13.1], "axis_of_b_in_HSE06": "0.77 -0.27 0.58"}, {"nucleus": "¹⁷⁷Hf", "count": 1, "place_Å": "-2.98 2.13 -0.98", "from_the_nearest_atom_with_the_most_spin_Å": 2.08, "neighbours": "7 O at 2.02 to 2.27 Å", "spin_on_each_atom": {"HSE06": -0.014, "DD-PBE0": -0.013, "r²SCAN": -0.013, "PBEsol": -0.009}, "spin_in_its_sphere_in_HSE06": {"s": -0.001, "p": -0.001, "d": -0.013}, "isotropic_a_MHz": {"HSE06": -26.0, "DD-PBE0": -24.8, "r²SCAN": -23.0, "PBEsol": -18.5}, "axial_b_MHz": {"HSE06": -0.78, "DD-PBE0": -0.77, "r²SCAN": -0.76, "PBEsol": -0.71}, "principal_values_in_HSE06_MHz": [-27.6, -26.0, -24.5]}, {"nucleus": "¹⁷⁷Hf", "count": 1, "place_Å": "-0.51 2.16 -3.69", "from_the_nearest_atom_with_the_most_spin_Å": 2.08, "neighbours": "7 O at 2.01 to 2.33 Å", "spin_on_each_atom": {"HSE06": -0.012, "DD-PBE0": -0.011, "r²SCAN": -0.01, "PBEsol": -0.007}, "spin_in_its_sphere_in_HSE06": {"s": -0.001, "p": -0.001, "d": -0.011}, "isotropic_a_MHz": {"HSE06": -24.5, "DD-PBE0": -23.4, "r²SCAN": -21.4, "PBEsol": -17.0}, "axial_b_MHz": {"HSE06": -0.96, "DD-PBE0": -0.92, "r²SCAN": -0.86, "PBEsol": -0.73}, "principal_values_in_HSE06_MHz": [-26.4, -23.8, -23.2], "axis_of_b_in_HSE06": "0.72 -0.41 -0.56"}, {"nucleus": "¹⁷O", "count": 1, "place_Å": "-1.10 6.12 -1.76", "from_the_nearest_atom_with_the_most_spin_Å": 4.54, "neighbours": "3 Hf at 2.03 to 2.14 Å", "spin_on_each_atom": {"HSE06": 0.014, "DD-PBE0": 0.015, "r²SCAN": 0.021, "PBEsol": 0.03}, "spin_in_its_sphere_in_HSE06": {"p": 0.012}, "isotropic_a_MHz": {"HSE06": -2.38, "DD-PBE0": -2.31, "r²SCAN": -3.66, "PBEsol": -1.91}, "core's_part_of_a_in_HSE06_MHz": 2.06, "axial_b_MHz": {"HSE06": -2.58, "DD-PBE0": -2.76, "r²SCAN": -3.7, "PBEsol": -4.82}, "principal_values_in_HSE06_MHz": [-7.54, 0.24, 0.15], "axis_of_b_in_HSE06": "0.40 0.83 0.39", "quadrupole_coupling_eQVzz/h_MHz": {"HSE06": 1.58, "DD-PBE0": 1.52, "r²SCAN": 1.35, "PBEsol": 1.15}, "η_in_HSE06": 0.64}], "agreement_between_methods": {"about": "Each is against HSE06. The overlap is 1 − Σ|s − s′|/Σ(|s| + |s′|) over all atoms, and is 1 where their spins are the same. The counts and the mean are over the shells above that have a principal value of 5 MHz or more in HSE06, and the mean is of the changes' sizes, in the principal value whose axis lies nearest to that of HSE06's largest. DD-PBE0 has nearly HSE06's share of exact exchange in this host, so their agreement is little test.", "DD-PBE0": {"overlap_of_the_atoms'_spins": 0.99, "shells_with_the_same_sign_of_a": "7 of 7", "same_strongest_shell": true, "mean_change_in_the_largest_principal_value_percent": 3}, "r²SCAN": {"overlap_of_the_atoms'_spins": 0.96, "shells_with_the_same_sign_of_a": "7 of 7", "same_strongest_shell": true, "mean_change_in_the_largest_principal_value_percent": 15}, "PBEsol": {"overlap_of_the_atoms'_spins": 0.89, "shells_with_the_same_sign_of_a": "7 of 7", "same_strongest_shell": true, "mean_change_in_the_largest_principal_value_percent": 26}}, "host_crystal": {"space_group": "Pca2_1", "primitive_cell_Å": ["0.0000 5.0301 0.0000", "0.0000 0.0000 5.0588", "5.2461 0.0000 0.0000"], "supercell_matrix": [[-2, 1, -1], [1, -2, -1], [-1, -2, 1]], "nearest_image_Å": 12.4}, "run_times": ["a rough start in PBEsol or PBEsol+U, an HSE06 relaxation, and the couplings in HSE06 and then in the three other methods, in VASP (144 atoms): 6,261 s on 16 vCPUs (AMD EPYC)."]}